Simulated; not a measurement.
{"formula": "ZrOTe", "space_group": "P4/nmm", "property": "point defect", "of": {"defect": "Pm on Zr's site"}, "method": {"name": "HSE06 supercell at one k-point, with the atoms held where r²SCAN+rVV10 left them after a search in PBEsol, and corrected for its size, with the 4f electrons of Pm held in the core, as many as Pm³⁺ has", "program": "VASP 6.6.1, with our DFT code for the band gap and the permittivities, and pydefect 0.10.1 for the correction", "known_error": "This sort of defect wasn't checked systematically, but donors' levels deeper than 0.1 eV were 0.3 eV from measured ones on average, and anion vacancies' 0.5 eV; any level at which the 4f shell of Pm gains or loses an electron is missing, and so is any charge that needs one."}, "notes": ["Charges from +1 to −1 were calculated, in a supercell of 48 atoms whose images lie 10.3 Å apart. There, at one mean-value k-point, away from Γ, VASP relaxed seven defect structures with PBEsol, and then, with r²SCAN+rVV10, the best at each charge that the defect held. A relaxation stops, often at its first step in the second functional, once it is predicted to gain under 4 meV more in the first or 8 meV in the second, and that gain is counted. One that runs out of steps may have up to 50 meV left. The size correction (after Kumagai and Oba) uses a static permittivity of 11 to 24 by axis.", "The 4f electrons of Pm are held in the core, so any band edge, level or trapping that they would bring is left out.", "Only the nearest neighbours are listed, so longer bonds may be left out.", "A shallow level's depth isn't the hybrid's own, since the model takes its mass and permittivity from the study in r²SCAN.", "The remaining notes are on the crystal's structure and ground state.", "With spin–orbit coupling a gap in r²SCAN+rVV10 is usually too narrow, so it needn't be nearer the real one than the gap without."], "caution": "Some of these results are doubtful; see the notes after them.", "values": {"host_band_gap_eV": 1.29, "stable_charges": [0, -1], "transition_levels": [{"charges": "0/-1", "above_valence_band_eV": 0.02, "below_conduction_band_eV": 1.27, "kind": "shallow acceptor"}]}, "structure": {"origin_choice": 2, "cell": {"a": 3.646, "c": 8.987}, "sites": [["Zr", "2c", 0.25, 0.25, 0.1334], ["O", "2a", 0.75, 0.25, 0], ["Te", "2c", 0.25, 0.25, 0.6818]], "relaxed_in": "r²SCAN+rVV10", "starting_structure": "a calculated one from the Alexandria database"}, "ground_state": {"method": "r²SCAN+rVV10", "program": "our DFT code", "energy_above_hull_meV_per_atom": 21, "magnetic_order": "none"}, "notes_on_the_results": {"notes": ["VASP then ran HSE06 on two of the defect's structures and on the perfect cell, with the atoms held. Those are the states that were stable in r²SCAN or might become so, and the hybrid hasn't tested any other charge. The valence-band top is the perfect cell's highest level, moved by r²SCAN's step from its k-point to the true top, and the gap of 1.3 eV is HSE06's by our DFT code. These values leave out spin–orbit coupling, which narrows the ground state's gap by 0.23 eV.", "As the Fermi level rises through the gap, the defect's charge goes from 0 to −1. (0/−1) is shallow: no deeper state of its hole was found, and a hydrogen-like model with a calculated band mass of 0.44 free-electron masses binds it by roughly 0.018 eV. No positive state was found to be stable in the gap.", "Counting from the valence-band top, the study from r²SCAN+rVV10's energies, in the same gap, has (0/−1) shallow, about 0.018 eV from the valence-band top by a hydrogen-like model.", "At a charge of −1, it has 4 O at 2.38 Å and 4 Te at 3.13 Å, where Zr had 4 O at 2.18 Å and 4 Te at 3.07 Å.", "In HSE06 some of the charge is in a band at a charge of 0, so that state is left out.", "These further numbers aren't settled. A state at a charge of 0 isn't counted, since some of the charge is in a band. If it is counted, then by HSE06's own states, at 0 and −1, (0/−1) lies 0.16 eV above the valence-band top. The energy of so spread a hole depends on the cell. At its one k-point, the perfect crystal's highest filled level lies 0.08 eV below the valence-band top, and the hole gains up to 0.14 eV by exchange with itself.", "The remaining notes are on the crystal's structure and ground state.", "At its size, the gap in r²SCAN+rVV10 is typically 20 to 40% too narrow, by our tests, and can be under half the real one."]}, "run_times": {"this_property": ["Our DFT code, r²SCAN single point, 2 runs (6 atoms): 6 s (100 k-points) and 6 s (294 k-points) on 4 vCPUs (AMD EPYC).", "Our DFT code, r²SCAN single point with band energies, 2 runs (6 atoms, 196 k-points): 7 s (bands at 17 k-points) and 11 s (bands at 123 k-points) on 4 vCPUs (AMD EPYC).", "Our DFT code, HSE06 single point with band energies (6 atoms, 128 k-points, bands at 2 k-points): 37 s on 16 vCPUs (Intel Xeon).", "Our DFT code, r²SCAN single point with band energies (6 atoms, 144 k-points, bands at 4 k-points): 7 s on 4 vCPUs (Intel Xeon).", "Our DFT code, r²SCAN DFPT Γ-point phonons, permittivity and Born charges with their ground state (6 atoms, 196 k-points, 1,176-point k-mesh for the density and further k-points of its own for the field's response): 56 s on 16 vCPUs (Intel Xeon).", "pydefect, finite-size charge corrections, 7 runs: 2 s each on 4 vCPUs, summing to 14 s.", "Its runs, timed or not, include those on the perfect crystal, and the semilocal search for the defect's structures."]}}